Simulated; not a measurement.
{"formula": "Na5Al(PO4)2F2", "space_group": "P-3", "property": "band gap under pressure", "method": {"name": "r²SCAN, from cells of slightly less and more volume with the shape and atoms relaxed, at 0 K", "program": "dft", "known_error": "In our tests of r²SCAN on nine mostly stiff crystals without moments, the gap's dE/d ln V was on average 1.0 eV from the measured one and its dE/dP 7 meV per GPa, though a soft crystal's error per GPa can be many times that."}, "notes": ["The remaining notes are on the crystal's structure and ground state.", "The gap in r²SCAN is typically 20 to 30% too narrow, by our tests."], "structure": {"cell": {"a": 10.439, "c": 6.58}, "sites": [["Na", "1a", 0, 0, 0], ["Na", "1b", 0, 0, 0.5], ["Na", "2d", "1/3", "2/3", 0.0862], ["Na", "2d", "1/3", "2/3", 0.5249], ["Na", "3e", 0.5, 0, 0], ["Na", "6g", 0.1452, 0.3152, 0.2666], ["Al", "3f", 0.5, 0, 0.5], ["P", "6g", 0.1843, 0.3705, 0.75], ["O", "6g", 0.0787, 0.6498, 0.7018], ["O", "6g", 0.0975, 0.201, 0.7436], ["O", "6g", 0.1277, 0.4316, 0.5782], ["O", "6g", 0.1746, 0.4316, 0.9562], ["F", "6g", 0.1376, 0.6176, 0.3105]], "relaxed_in": "r²SCAN", "starting_structure": "a calculated one from the Materials Project"}, "values": {"gap_slope_with_pressure_meV_per_GPa": 75.1, "gap_slope_with_log_volume_eV": -5.64, "least_direct_gap_slope_with_log_volume_eV": -5.64, "hydrostatic_bulk_modulus_GPa": 75.1}, "ground_state": {"method": "r²SCAN", "program": "dft", "energy_above_hull_meV_per_atom": 0, "band_gap_eV": 5.56, "magnetic_order": "none"}, "notes_on_the_results": {"notes": ["With 2% less and more volume (steps of 0.02 in ln V), and the shape and atoms relaxed, the pressure changes by +1.58 and −1.43 GPa, which is a bulk modulus of 75.1 GPa. Each 1% of volume changes a by 0.30% and c by 0.40%.", "The r²SCAN gap changes by +113 meV when squeezed and by −113 meV when stretched, so dE/d ln V is −5.64 eV and dE/dP is 75.1 meV per GPa.", "The gap stays direct, so the least direct gap has nearly the same slope."]}, "run_times": {"this_property": ["r²SCAN relaxation in a fixed cell, 5 runs (54 atoms, 72 k-points): from 29 s (2 steps) to 2.4 min (6 steps) on 16 vCPUs (Intel Xeon), summing to 6.0 min.", "r²SCAN single point with band energies, 3 runs (54 atoms, 18 k-points, bands at 26 k-points): 21 to 28 s each on 16 vCPUs (Intel Xeon), summing to 73 s.", "Together these used 1.9 vCPU-hours."]}}